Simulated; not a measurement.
{"formula": "CaTaAsO6", "space_group": "P-31c", "property": "infrared spectrum", "method": {"name": "r²SCAN, from the harmonic vibrations at Γ and the Born charges", "program": "dft", "known_error": "In our tests of r²SCAN on 200 measured infrared and Raman lines of 41 crystals, half of the frequencies were within 1.6% and nine in ten within 7%, soft ones worst, but no intensity was compared with a measurement."}, "notes": ["By symmetry, the optical modes are 3A1g + 8Eg, seen in Raman spectra alone; 5A2u + 9Eu, seen in infrared spectra alone; and 4A1u + 5A2g, seen in neither.", "Only a few kinds of bond are examined in naming a mode's motion, so it may also stretch others.", "The lines are at their harmonic, transverse frequencies. Stability away from Γ wasn't calculated. Intensities are areas, averaged over directions and for a mole of the formula as it's written. A relative one has the largest as 100, and is null where symmetry forbids the line. Brackets give the direction of the field that is absorbed. Only the main shares of the kinetic energy are given.", "The values leave out spin–orbit coupling.", "The remaining notes are on the crystal's structure and ground state.", "In a wide-gap oxide of Ti, V, Nb, Ta, Mo or W, the gap in r²SCAN is typically 0 to 15% below the measured edge of absorption, by our tests."], "structure": {"cell": {"a": 5.094, "c": 9.964}, "sites": [["Ca", "2b", 0, 0, 0], ["Ta", "2c", "1/3", "2/3", 0.25], ["As", "2d", "2/3", "1/3", 0.25], ["O", "12i", 0.0217, 0.3859, 0.6452]], "relaxed_in": "r²SCAN", "starting_structure": "a calculated one from the Alexandria database"}, "values": {"infrared_active_lines": 14, "strongest_line_cm-1": 480, "its_intensity_km_per_mol": 3081, "total_intensity_km_per_mol": 7854, "highest_polar_longitudinal_frequency_cm-1": 736, "lines": [{"frequency_cm-1": 67, "symmetry": "Eg", "relative_intensity": null, "raman_active": true, "kinetic_energy": "Ta 55%, O 25%, As 21%"}, {"frequency_cm-1": 77, "symmetry": "A2g", "relative_intensity": null, "raman_active": false, "kinetic_energy": "Ta 93%"}, {"frequency_cm-1": 81, "symmetry": "A2u (∥ c)", "relative_intensity": 2, "raman_active": false, "kinetic_energy": "As 42%, Ta 41%, O 17%"}, {"frequency_cm-1": 124, "symmetry": "A2g", "relative_intensity": null, "raman_active": false, "kinetic_energy": "As 68%, O 32%"}, {"frequency_cm-1": 168, "symmetry": "Eu (⊥ c)", "relative_intensity": 0, "raman_active": false, "kinetic_energy": "Ca 93%"}, {"frequency_cm-1": 188, "symmetry": "Eu (⊥ c)", "relative_intensity": 7, "raman_active": false, "kinetic_energy": "Ca 89%"}, {"frequency_cm-1": 197, "symmetry": "A2u (∥ c)", "relative_intensity": 7, "raman_active": false, "kinetic_energy": "Ca 63%, O 30%"}, {"frequency_cm-1": 217, "symmetry": "Eu (⊥ c)", "relative_intensity": 5, "raman_active": false, "kinetic_energy": "O 92%"}, {"frequency_cm-1": 239, "symmetry": "Eg", "relative_intensity": null, "raman_active": true, "kinetic_energy": "O 80%"}, {"frequency_cm-1": 273, "symmetry": "Eu (⊥ c)", "relative_intensity": 45, "raman_active": false, "kinetic_energy": "O 59%, Ta 29%"}, {"frequency_cm-1": 275, "symmetry": "A1u", "relative_intensity": null, "raman_active": false, "kinetic_energy": "Ca 98%"}, {"frequency_cm-1": 279, "symmetry": "Eg", "relative_intensity": null, "raman_active": true, "kinetic_energy": "O 69%, Ta 25%"}, {"frequency_cm-1": 287, "symmetry": "A2g", "relative_intensity": null, "raman_active": false, "kinetic_energy": "O 88%"}, {"frequency_cm-1": 288, "symmetry": "A2u (∥ c)", "relative_intensity": 3, "raman_active": false, "kinetic_energy": "O 61%, Ca 26%"}, {"frequency_cm-1": 334, "symmetry": "A1u", "relative_intensity": null, "raman_active": false, "kinetic_energy": "O 100%"}, {"frequency_cm-1": 353, "symmetry": "A1g", "relative_intensity": null, "raman_active": true, "kinetic_energy": "O 100%"}, {"frequency_cm-1": 364, "symmetry": "Eu (⊥ c)", "relative_intensity": 35, "raman_active": false, "kinetic_energy": "As 55%, O 39%"}, {"frequency_cm-1": 370, "symmetry": "Eg", "relative_intensity": null, "raman_active": true, "kinetic_energy": "As 55%, O 42%"}, {"frequency_cm-1": 480, "symmetry": "Eu (⊥ c)", "relative_intensity": 100, "raman_active": false, "kinetic_energy": "O 91%"}, {"frequency_cm-1": 487, "symmetry": "Eg", "relative_intensity": null, "raman_active": true, "kinetic_energy": "O 99%"}, {"frequency_cm-1": 490, "symmetry": "Eu (⊥ c)", "relative_intensity": 12, "raman_active": false, "kinetic_energy": "O 95%", "motion": "stretches As–O"}, {"frequency_cm-1": 504, "symmetry": "Eg", "relative_intensity": null, "raman_active": true, "kinetic_energy": "O 90%", "motion": "stretches As–O"}, {"frequency_cm-1": 549, "symmetry": "A2u (∥ c)", "relative_intensity": 18, "raman_active": false, "kinetic_energy": "O 80%, As 18%", "motion": "stretches As–O"}, {"frequency_cm-1": 570, "symmetry": "A2g", "relative_intensity": null, "raman_active": false, "kinetic_energy": "O 97%", "motion": "stretches As–O"}, {"frequency_cm-1": 579, "symmetry": "Eu (⊥ c)", "relative_intensity": 3, "raman_active": false, "kinetic_energy": "O 99%"}, {"frequency_cm-1": 581, "symmetry": "Eg", "relative_intensity": null, "raman_active": true, "kinetic_energy": "O 99%"}, {"frequency_cm-1": 611, "symmetry": "A2u (∥ c)", "relative_intensity": 15, "raman_active": false, "kinetic_energy": "O 88%"}, {"frequency_cm-1": 661, "symmetry": "Eu (⊥ c)", "relative_intensity": 1, "raman_active": false, "kinetic_energy": "O 96%"}, {"frequency_cm-1": 667, "symmetry": "Eg", "relative_intensity": null, "raman_active": true, "kinetic_energy": "O 96%"}, {"frequency_cm-1": 673, "symmetry": "A1g", "relative_intensity": null, "raman_active": true, "kinetic_energy": "O 100%", "motion": "stretches As–O"}, {"frequency_cm-1": 677, "symmetry": "A1u", "relative_intensity": null, "raman_active": false, "kinetic_energy": "O 98%", "motion": "stretches As–O"}, {"frequency_cm-1": 711, "symmetry": "A2g", "relative_intensity": null, "raman_active": false, "kinetic_energy": "O 78%, As 15%"}, {"frequency_cm-1": 762, "symmetry": "A1g", "relative_intensity": null, "raman_active": true, "kinetic_energy": "O 100%"}, {"frequency_cm-1": 765, "symmetry": "A1u", "relative_intensity": null, "raman_active": false, "kinetic_energy": "O 100%"}]}, "ground_state": {"method": "r²SCAN", "program": "dft", "energy_above_hull_meV_per_atom": 76, "magnetic_order": "none"}, "notes_on_the_results": {"notes": ["The Born charges, as means over directions and each element's atoms, are 2.66 for Ca, 5.68 for Ta, 4.47 for As and −2.14 for O. A line's dipole needn't follow from the mean Born charges, since their principal values run from 3.66 to 6.69 for Ta, from 2.56 to 5.43 for As and from −3.32 to −1.11 for O."]}, "run_times": {"this_property": ["r²SCAN DFPT Γ-point phonons, permittivity and Born charges with their ground state (18 atoms, 48 k-points, further k-points of its own for the field's response): 47 s on 16 vCPUs (Intel Xeon)."]}}